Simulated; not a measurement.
{"material": "amorphous In₄₅Sn₄₀W₁₅ oxide", "nominal_atomic_percent": {"In": 15.38, "O": 65.81, "Sn": 13.68, "W": 5.13}, "how_its_cells_were_made": "The learned potential PET-MAD-S 1.6 cooled 6 melts of about 101 atoms (starting temperature 3500 to 3800 K) at 78 to 84 K/ps, with its pressure corrected to DFT's, to 45% of their starting temperature, and then to 300 K in a few ps. VASP, in r²SCAN+rVV10 without spin, then relaxed each glass's atoms and volume at 0 K. Springs kept the hot anions from pairing. So fast a quench leaves more disorder than a real glass has, and the composition may really crystallise or unmix.", "cell": "Number 3 of 6. One cell's values scatter about the glass's.", "atoms_in_the_cell": {"In": 16, "O": 67, "Sn": 14, "W": 5}, "structure": {"method": "A learned potential's quench, last relaxed in r²SCAN+rVV10 by our DFT code.", "cubic_cell_side_angstrom": 11.009, "positions_angstrom": {"In": [[4.62, 5.01, 8.25], [9.63, 3.43, 1.59], [6.59, 8.57, 4.33], [6.03, 10.01, 0.8], [9.0, 10.42, 5.64], [1.29, 6.8, 1.59], [0.61, 10.45, 7.99], [3.7, 1.42, 1.6], [1.5, 0.64, 4.46], [1.08, 8.39, 4.85], [3.49, 3.19, 5.69], [1.1, 5.18, 6.95], [3.87, 6.05, 4.32], [4.48, 6.58, 0.68], [5.7, 7.74, 8.92], [4.03, 1.74, 9.15]], "O": [[9.8, 9.31, 7.49], [11.01, 6.82, 10.8], [2.65, 5.71, 0.29], [8.77, 6.27, 5.72], [7.5, 9.04, 6.12], [5.84, 1.07, 1.11], [10.89, 4.74, 4.84], [3.35, 7.21, 2.52], [7.65, 8.52, 8.95], [5.91, 1.06, 6.65], [0.78, 4.46, 1.64], [4.24, 10.93, 10.08], [4.69, 3.06, 2.38], [3.22, 7.94, 5.08], [10.48, 10.69, 2.19], [8.25, 3.05, 5.95], [9.58, 4.42, 10.54], [3.12, 5.21, 6.31], [6.82, 1.77, 3.69], [8.64, 2.45, 9.22], [5.63, 5.6, 2.08], [5.65, 8.7, 2.45], [8.33, 0.56, 7.4], [3.34, 0.6, 7.49], [9.48, 6.43, 8.5], [1.9, 9.84, 3.53], [4.89, 10.03, 4.64], [1.34, 2.65, 5.31], [1.72, 9.86, 6.32], [3.84, 6.99, 8.26], [0.66, 1.4, 8.39], [10.36, 2.66, 3.39], [2.17, 8.42, 0.54], [5.8, 6.65, 4.82], [3.59, 1.14, 5.0], [8.18, 7.48, 3.21], [3.62, 3.25, 7.86], [1.06, 4.36, 9.19], [8.13, 10.15, 3.73], [1.89, 1.79, 2.64], [0.86, 6.68, 3.64], [1.69, 0.04, 0.03], [10.45, 8.02, 1.95], [6.72, 6.58, 7.38], [6.31, 4.07, 7.29], [9.02, 1.54, 0.83], [5.42, 3.91, 4.79], [5.48, 5.86, 9.96], [8.16, 9.38, 1.16], [10.28, 10.43, 9.9], [3.27, 2.62, 10.91], [9.47, 5.45, 2.2], [0.27, 2.48, 10.99], [2.96, 4.3, 3.8], [3.77, 10.34, 1.53], [6.07, 2.34, 9.32], [10.52, 3.81, 7.22], [4.75, 8.56, 10.72], [2.23, 9.3, 8.95], [4.65, 9.39, 7.19], [7.57, 4.68, 3.79], [7.22, 10.98, 10.21], [7.39, 3.55, 1.45], [8.02, 6.7, 0.19], [1.1, 7.25, 6.81], [10.05, 8.63, 4.5], [10.55, 0.76, 5.46]], "Sn": [[3.74, 9.11, 3.17], [10.61, 2.91, 9.01], [8.53, 10.3, 8.93], [9.9, 6.4, 4.0], [6.92, 5.2, 5.73], [2.89, 8.25, 7.12], [7.24, 1.9, 10.93], [7.32, 2.35, 7.62], [1.2, 3.61, 3.43], [1.84, 3.96, 10.98], [10.78, 0.57, 0.44], [7.52, 5.94, 2.06], [10.17, 2.82, 5.47], [8.42, 7.64, 7.21]], "W": [[6.26, 3.28, 3.16], [9.48, 6.18, 10.27], [9.31, 9.3, 2.5], [2.9, 9.75, 10.64], [4.52, 0.03, 6.27]]}}, "density": {"method": "The volume that VASP's r²SCAN+rVV10 gave after the learned potential's quench.", "known_error": "It was 4% from the measured density (root mean square) in 45 oxide glasses and dense films.", "g_per_cm3": 6.83}, "thermal_conductivity": {"method": "Calculated by the harmonic theory of Allen and Feldman, in r²SCAN+rVV10 without spin, by our plane-wave PAW DFT code. That relaxed the cell's atoms again at its volume, to 0.003 eV/Å, and found its force constants by perturbation theory, at 500 eV and Γ. They were interpolated to 4×4×4 wavevectors, with the long-ranged forces of the Born charges. A mode's diffusivity sums its couplings to the others by the heat flux, and we gave that sum's delta function a Gaussian's standard deviation of 1.1 meV, which is four spacings of the lower half of the modes. The modes have Bose–Einstein statistics, and the structure is frozen at every temperature. Anharmonicity, the long free paths of sound waves, any electrons' heat and a film's interfaces are left out.", "known_error": "It usually reads low, and it failed its check on films. For about 55 bulk oxide glasses at room temperature, it gave a median 0.8 of the measured value, and 0.65 to 1.1 for eight in ten. About a quarter of those were measured as diffusivities, which we multiplied by our own heat capacities. For 19 oxide and nitride films the median was 0.8 too, but that range was 0.5 to 1.6, and it predicted the changes between one laboratory's films no better than assuming none. In–Zn and In–Ga–Zn oxides read 0.45 to 0.75, and no oxide of Hf or Zr could be checked. Other temperatures are nearly unchecked, and the cold values can be much lower still, as Si₃N₄'s was at 100 K.", "cautions": ["Some of these results are doubtful; see the notes after them."], "at_300_k_w_per_m_k": 0.737, "along_x_y_and_z_at_300_k_w_per_m_k": [0.695, 0.792, 0.722], "by_temperature_w_per_m_k": {"100 K": 0.407, "150 K": 0.538, "200 K": 0.629, "250 K": 0.692, "300 K": 0.737, "400 K": 0.79, "500 K": 0.82, "600 K": 0.837}, "notes_on_the_results": {"cautions": ["In this cell, the Bragg reflections are near or over our limit for a glass, so there may be some crystalline order."]}}, "dielectric_response": {"method": "Perturbation theory in r²SCAN+rVV10 by our DFT code, on a shifted 2×2×2 mesh, with the ions' part from the harmonic modes at Γ. One soft mode can dominate that part in a cell.", "known_error": "These weren't themselves checked against measurements. In 356 oxide cells both constants were a median 2% above those of a method in VASP, whose static constant erred by about 25% against measured oxides. That one was 1.6 to 1.8 times too high for five of nine films with much La or Zr, and only 0.4 to 0.6 of the four highest measured constants, those of Nb₂O₅, SrTa₂O₆, LaLuO₃ and a bismuth borate.", "electronic_dielectric_constant": 4.34, "static_dielectric_constant": 16.4, "mean_born_charges_e": {"In": 3.44, "O": -2.09, "Sn": 4.16, "W": 5.38}}, "run_times": ["r²SCAN+rVV10 relaxation, perturbation theory with a field and Allen–Feldman sums in our DFT code (102 atoms): 711 s on 16 vCPUs (AMD EPYC)."]}